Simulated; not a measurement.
{"formula": "LaPb3", "space_group": "Pm-3m", "property": "phonon-limited electrical resistivity", "method": {"name": "Harmonic phonons and their coupling to the electrons by linear response in PBEsol, with spin–orbit coupling, and then the Boltzmann equation, whose result our own script scales to the converged plasma energy", "program": "dft", "known_error": "In our tests on 16 heavy metals it gave 0.6 to 1.3 times the measured resistivities, and typically 0.85 times."}, "notes": ["The mesh of phonons stands for a supercell 15 Å wide. The electrons' smearing of 0.4 eV, with which the phonons were calculated, can hide a weak charge-density wave. For the sums over the Fermi surface, the phonons and their coupling were interpolated onto a much denser mesh.", "The wire is a square one along an edge of the cubic cell, whose walls scatter every electron diffusely. Wires in other directions may differ: in our two tests on cubic metals, they gave up to 7% more in NiAl, and about twice as much in ReO₃.", "In our tests on 19 superconductors, which were without spin–orbit coupling, λ in PBEsol missed the value inferred from experiment by a factor of 1.4 on average.", "It's in PBEsol since we don't run r²SCAN's linear response with spin–orbit coupling."], "caution": "Some of these results are doubtful; see the notes after them.", "values": {"resistivity_300K_microohm_cm": 42, "resistivity_rise_300K_percent_per_K": 0.34, "resistivity_77K_microohm_cm": 9.6, "resistivity_of_8nm_wire_along_best_of_three_axes_300K_microohm_cm": 59, "current_weighted_mean_free_path_300K_nm": 3.6, "drude_lifetime_300K_fs": 4.6, "electronic_thermal_conductivity_by_wiedemann_franz_300K_W_per_m_K": 17, "plasma_energy_eV": 5.0, "root_mean_square_fermi_speed_1e6_m_per_s": 0.59, "states_of_both_spins_at_fermi_level_per_eV_per_atom": 0.8, "electron_phonon_coupling_lambda": 0.84, "transport_electron_phonon_coupling": 0.86, "phonon_energy_below_which_half_of_the_transport_coupling_lies_meV": 7.3, "phonon_energy_below_which_half_of_the_resistivity_at_77K_lies_meV": 7.1}, "structure": {"cell": {"a": 4.948}, "sites": [["La", "1a", 0, 0, 0], ["Pb", "3c", 0, 0.5, 0.5]], "relaxed_in": "r²SCAN", "starting_structure": "a measured one from the Crystallography Open Database"}, "ground_state": {"method": "r²SCAN", "program": "dft", "energy_above_hull_meV_per_atom": 0, "magnetic_order": "none"}, "notes_on_the_results": {"notes": ["A separate calculation in r²SCAN, without spin–orbit coupling, gave 24 μΩ cm at 300 K, so either value may be well off.", "The values aren't for the structure given, but for the one to which it relaxes again in PBEsol without spin–orbit coupling, where its volume is 4.0% smaller.", "The density of states is averaged over much less than 0.1 eV, and a mean over that range differs from it.", "In μΩ cm, the resistivity is 1207 times the transport coupling, λ_tr, over the square of the plasma energy in eV, times 0.99 for how fully 300 K excites the phonons, and times 1.02 for the rest: the current favours the states that scatter least, and the bands change within kT of the Fermi level. The rise with temperature and the value at 77 K are by Ziman's formula, which at 77 K lay 10 to 80% above the full Boltzmann equation in our tests.", "The mean free path isn't scaled to the converged plasma energy, and its convergence with the mesh for the Fermi surface wasn't checked. With an eighth of the points on the mesh for the Fermi surface, the resistivity comes out 1% lower, and the wire's differs by 1%. The full mesh's density of states is within 3% of the converged one. The phonons' own mesh wasn't refined. The phonons were calculated directly at none of the wavevectors that would double the primitive cell, so an instability there could be missed.", "The Fermi level lies on a narrow peak, where the density of states is 31% above its mean over about 0.2 eV either way. The smeared phonons don't feel that peak, and scattering would wash it out, so λ may be too high.", "The remaining notes are on the crystal's structure and ground state.", "Spin–orbit coupling takes the ground state's density of states at the Fermi level from 0.74 to 0.94 per eV per atom. So large a change may come from a sharp peak, and is then unreliable."]}, "run_times": {"this_property": ["PBEsol single point (4 atoms, 5×5×5 k-mesh): 2 s on 4 vCPUs (Intel Xeon).", "PBEsol relaxation, 2 runs (4 atoms): 6 s (500 k-points, 5 steps) and 12 s (2,048 k-points, 4 steps) on 4 vCPUs (Intel Xeon).", "PBEsol+SOC DFPT electron–phonon coupling with its ground state, Boltzmann resistivity and Eliashberg equations (4 atoms, 9×9×9 k-mesh, 3×3×3 q-mesh, 20×20×20 fine k- and q-mesh): 13 min on 60 vCPUs (Intel Xeon).", "Together these used 13 vCPU-hours."]}}